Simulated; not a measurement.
{"formula": "Sr3Cu9Ga2", "space_group": "Immm", "property": "electric field gradients and quadrupole couplings", "method": {"name": "r²SCAN", "program": "dft", "known_error": "In our tests on 74 crystals, 83 quadrupole couplings of various elements lay typically 10% from the measured ones, and within 25% four times in five, though small ones can be far off."}, "notes": ["The gradients are for atoms at rest. Vzz is the tensor's principal value of largest size. A coupling is the size of eQVzz/h, for the isotope's tabulated quadrupole moment Q (Stone, IAEA, INDC(NDS)-0833, 2021). A site's number counts its element's sites in the structure's order."], "caution": "Some of these results are doubtful; see the notes after them.", "structure": {"cell": {"a": 4.189, "b": 10.096, "c": 12.339}, "sites": [["Sr", "2a", 0, 0, 0], ["Sr", "4i", 0, 0, 0.3025], ["Cu", "2d", 0.5, 0, 0.5], ["Cu", "8l", 0, 0.2856, 0.1051], ["Cu", "8l", 0, 0.2902, 0.3043], ["Ga", "4h", 0, 0.2278, 0.5]], "relaxed_in": "r²SCAN", "starting_structure": "a calculated one from the Alexandria database"}, "values": {"sites": {"Sr1": {"Vzz_1e21_V_per_m2": -9.09, "asymmetry": 0.43, "isotope": "87Sr", "quadrupole_coupling_size_MHz": 67.0, "highest_NQR_line_MHz": 11.0}, "Sr2": {"Vzz_1e21_V_per_m2": 6.58, "asymmetry": 0.64, "isotope": "87Sr", "quadrupole_coupling_size_MHz": 48.5, "highest_NQR_line_MHz": 7.81}, "Cu1": {"Vzz_1e21_V_per_m2": -4.69, "asymmetry": 0.25, "Vzz_axis": "along b", "isotope": "63Cu", "quadrupole_coupling_size_MHz": 24.9, "highest_NQR_line_MHz": 12.6}, "Cu2": {"Vzz_1e21_V_per_m2": 5.03, "asymmetry": 0.17, "Vzz_axis": "at 75° to its shortest bond (to Cu)", "isotope": "63Cu", "quadrupole_coupling_size_MHz": 26.8, "highest_NQR_line_MHz": 13.4}, "Cu3": {"Vzz_1e21_V_per_m2": 6.64, "asymmetry": 0.06, "Vzz_axis": "along b", "isotope": "63Cu", "quadrupole_coupling_size_MHz": 35.3, "highest_NQR_line_MHz": 17.7}, "Ga": {"Vzz_1e21_V_per_m2": 10.2, "asymmetry": 0.12, "isotope": "69Ga", "quadrupole_coupling_size_MHz": 42.4, "highest_NQR_line_MHz": 21.2}}}, "ground_state": {"method": "r²SCAN", "program": "dft", "energy_above_hull_meV_per_atom": 67, "magnetic_order": "none"}, "notes_on_the_results": {"notes": ["By Löwdin's projections, Cu1's d orbitals hold 9.78 electrons, and dxy + dx²−y² − (dxz + dyz)/2 − dz² is +0.02, with z along the axis of Vzz; Cu2's d orbitals hold 9.74 electrons, and dxy + dx²−y² − (dxz + dyz)/2 − dz² is −0.03, with z along the axis of Vzz; Cu3's d orbitals hold 9.76 electrons, and dxy + dx²−y² − (dxz + dyz)/2 − dz² is −0.03, with z along the axis of Vzz. These counts move charge from anions to cations, so they compare only between sites with like neighbours, and to about 0.03 electron. A positive imbalance makes Vzz more positive, but uneven p orbitals, which aren't counted, often outweigh it.", "At Sr1, Sr2 and Ga, a coarser mesh of k-points may change the gradient by up to a quarter, or by 0.04 × 10²¹ V/m² where it is small."]}, "run_times": {"this_property": ["r²SCAN single point with electric field gradients, 2 runs (14 atoms): 10 s (375 k-points) and 16 s (768 k-points) on 16 vCPUs (AMD EPYC).", "r²SCAN single point (14 atoms, 375 k-points): 27 s on 16 vCPUs (Intel Xeon).", "Together these used 14 vCPU-minutes."]}}